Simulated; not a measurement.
{"formula": "Rh5Zn4Sn", "space_group": "P4/mmm", "property": "orbital make-up of the electronic states", "method": {"name": "r²SCAN, with Löwdin's projections of the states", "program": "our DFT code", "known_error": "In our tests on 61 crystals, our DFT code and VASP agreed within 0.05 eV on a centre and 1 point on a share nine times in ten, but another choice of orbitals often changes a share by 10 to 60% of itself, and typically moves a centre by 0.1 eV, or by 0.3 for an early metal's d and 0.7 for a metal's p."}, "notes": ["Our DFT code projects the states on free atoms' orbitals, made orthogonal by Löwdin's method, and our own script averages over energy, so counts and shares are approximate.", "A shell's centre is the mean energy of the middle 80% of its filled states, over all its element's atoms, and its marks are the means around their 10% and 90% points. Its count includes its share of the bonds, so a formally empty shell has one too.", "In our tests against measurement (in arXiv:1505.05245 and arXiv:2007.11150), r²SCAN put the d states of Zn and Cd 1.6 to 3.2 eV too high.", "Energies are from the Fermi level, and states are counted down to −12 eV, or −17 for Zn 3d, Sn 5s and Sn 5p. A shell may have gaps between its marks, so its centre is a mean and needn't be a level. Weight in a distant band can pull a mark far out, and the centre too.", "Densities of states are of both spins, and are converged to about 5%, except beside narrow peaks and in dips. Those at the Fermi level are averaged over about 0.1 eV, so beside a steep edge they take in its tail.", "The rest of the states lies in shells that aren't named, such as most elements' outer s, or in no orbital, as between the atoms. Most metals' empty p shells aren't projected on, so their neighbours' counts and shares take in part of that weight.", "These states are calculated without spin–orbit coupling, which would split Sn 5p."], "structure": {"cell": {"a": 3.059, "c": 14.926}, "sites": [["Rh", "1a", 0, 0, 0], ["Rh", "2g", 0, 0, 0.1945], ["Rh", "2g", 0, 0, 0.3937], ["Zn", "2h", 0.5, 0.5, 0.0966], ["Zn", "2h", 0.5, 0.5, 0.2877], ["Sn", "1d", 0.5, 0.5, 0.5]], "relaxed_in": "r²SCAN", "starting_structure": "a calculated one from the Alexandria database"}, "values": {"filled_shells": {"Rh 4d": {"electrons_per_atom": 8.7, "centre_eV": -2.25, "lower_mark_eV": -4.9, "upper_mark_eV": -0.6}, "Zn 3d": {"electrons_per_atom": 10.0, "centre_eV": -6.83, "lower_mark_eV": -7.2, "upper_mark_eV": -5.9}, "Sn 5s": {"electrons_per_atom": 1.2, "centre_eV": -9.19, "lower_mark_eV": -11.4, "upper_mark_eV": -4.9}, "Sn 5p": {"electrons_per_atom": 2.6, "centre_eV": -4.94, "lower_mark_eV": -8.7, "upper_mark_eV": -1.7}}, "states_at_the_fermi_level_per_eV_per_atom": 0.3, "mean_states_per_eV_per_atom_in_ranges_from_the_fermi_level": {"−1.5 to 0 eV": 1.05, "−0.3 to 0 eV": 0.38, "0 to 0.3 eV": 0.29, "0 to 1.5 eV": 0.32}, "shares_at_the_fermi_level_percent": {"Rh 4d": 73, "Sn 5p": 4, "Zn 3d": 2, "the rest": 20}, "states_at_the_fermi_level_per_eV_per_atom_of_its_element": {"Rh 4d": 0.44, "Zn 3d": 0.015, "Sn 5s": 0.013, "Sn 5p": 0.12}}, "ground_state": {"method": "r²SCAN", "program": "our DFT code", "energy_above_hull_meV_per_atom": 57, "magnetic_order": "none"}, "notes_on_the_results": {"notes": ["Within 1.5 eV of the Fermi level the density of states, per eV and atom and averaged over about 0.1 eV, is highest (1.40) at the lower end of that range. Within 1.5 eV of the Fermi level it is lowest (0.29) at +0.15 eV."]}, "run_times": {"this_property": ["Our DFT code, r²SCAN single point with density of states (10 atoms, 432 k-points, 2,205-point k-mesh for the density of states): 20 s on 16 vCPUs (AMD EPYC)."]}}